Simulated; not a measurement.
{"formula": "Ti3Ni12Zn", "space_group": "P4/mmm", "property": "magnetic ground state among collinear orders", "method": {"name": "r²SCAN", "program": "dft", "known_error": "On metals of V to Ni other than oxides and halides in our tests, it told rightly whether a magnet has a net moment or is an antiferromagnet in 82 of 96, made strong magnets' net moments 14% too large on average, and gave moments to 13 of 22 that have no magnetic order. Its competing phases and elements may have used any of our builds. Put on one zero, their energies agreed within 0.13 meV per atom in nine of ten, but about one magnetic run in fifty ended in another state."}, "notes": ["The moments are spins alone, and a site's is that within a sphere whose radius is about 0.4 of its atom's shortest bond.", "A label such as Ti2 counts that element's sites, in the structure's order.", "Moments that are too large can reverse the polarisation's sign, as they do in iron.", "In our tests r²SCAN made most magnetic metals' net moments too large, a few by over half. A weak moment can be several times too large, and even a large one may not be real."], "caution": "Some of these results are doubtful; see the notes after them.", "structure": {"cell": {"a": 3.567, "c": 14.185}, "sites": [["Ti", "1a", 0, 0, 0], ["Ti", "2g", 0, 0, 0.2544], ["Ni", "1c", 0.5, 0.5, 0], ["Ni", "1d", 0.5, 0.5, 0.5], ["Ni", "2h", 0.5, 0.5, 0.2506], ["Ni", "4i", 0, 0.5, 0.1254], ["Ni", "4i", 0, 0.5, 0.3769], ["Zn", "1b", 0, 0, 0.5]], "relaxed_in": "r²SCAN", "starting_structure": "a calculated one from the Alexandria database"}, "values": {"magnetic_order": "ferromagnetic", "kind_of_order_is_decided_in_this_method": false, "net_moment_μB_per_formula_unit": 1.14, "magnetisation_T": 0.073, "site_moments_μB": {"Ti2": -0.08, "Ni2": 0.5, "Ni3": 0.03, "Ni5": 0.24}, "spin_polarisation_at_fermi_level_percent": -63, "list_of_orders": [{"order": "spins opposed in none of the Ni2–Ni2 pairs at 3.57 Å and all of the Ni5–Ni5 pairs at 10.69 Å", "energy_meV_per_magnetic_atom": -0.3}, {"order": "parallel spins", "energy_meV_per_magnetic_atom": 0}, {"order": "spins opposed in half of the Ni2–Ni2 pairs at 3.57 Å (0.3 μB on only 1/5 of the Ni)", "energy_meV_per_magnetic_atom": 80}]}, "ground_state": {"method": "r²SCAN", "program": "dft", "energy_above_hull_meV_per_atom": 0}, "notes_on_the_results": {"notes": ["By their coarse meshes of k-points, the list's energies can be several meV off.", "The polarisation is averaged over about 0.1 eV, and is negative since it favours the minority spin.", "The magnetic order is undecided, since the lowest states are too close to rank with confidence. One of them has opposed spins and no net moment, and the values are for another.", "No state is clearly lower than this one, of those found from 16 collinear starts. The list's distances and energies, per magnetic atom, are from rougher runs with fewer k-points, on the structure relaxed from parallel spins. With the full k-points, and relaxed only where that promised a gain, the best other state lies 0.1 meV per magnetic atom lower. That is so slight that parallel spins are shown by convention. The list leaves out further states, from +91 up. The atoms that count as magnetic here are 1/12 of the Ni."]}}